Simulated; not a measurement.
{"formula": "TiPd2", "space_group": "Immm", "property": "orbital make-up of the electronic states", "method": {"name": "r²SCAN, with Löwdin's projections of the states", "program": "our DFT code", "known_error": "In our tests on 61 crystals, our DFT code and VASP agreed within 0.05 eV on a centre and 1 point on a share nine times in ten, but another choice of orbitals often changes a share by 10 to 60% of itself, and typically moves a centre by 0.1 eV, or by 0.3 for an early metal's d and 0.7 for a metal's p."}, "notes": ["Our DFT code projects the states on free atoms' orbitals, made orthogonal by Löwdin's method, and our own script averages over energy, so counts and shares are approximate.", "A shell's centre is the mean energy of the middle 80% of its filled states, over all its element's atoms, and its marks are the means around their 10% and 90% points. Its count includes its share of the bonds, so a formally empty shell has one too.", "Energies are from the Fermi level, and states are counted down to −12 eV, or −17 for Ti 3d. A shell may have gaps between its marks, so its centre is a mean and needn't be a level. Weight in a distant band can pull a mark far out, and the centre too.", "Densities of states are of both spins, and are converged to about 5%, except beside narrow peaks and in dips. Those at the Fermi level are averaged over about 0.1 eV, so beside a steep edge they take in its tail.", "The rest of the states lies in shells that aren't named, such as most elements' outer s, or in no orbital, as between the atoms. Most metals' empty p shells aren't projected on, so their neighbours' counts and shares take in part of that weight."], "values": {"filled_shells": {"Ti 3d": {"electrons_per_atom": 2.7, "centre_eV": -2.2, "lower_mark_eV": -4.7, "upper_mark_eV": -0.3}, "Pd 4d": {"electrons_per_atom": 9.3, "centre_eV": -3.29, "lower_mark_eV": -4.9, "upper_mark_eV": -1.5}}, "states_at_the_fermi_level_per_eV_per_atom": 0.46, "mean_states_per_eV_per_atom_in_ranges_from_the_fermi_level": {"−1.5 to 0 eV": 0.83, "−0.3 to 0 eV": 0.58, "0 to 0.3 eV": 0.45, "0 to 1.5 eV": 0.72}, "shares_at_the_fermi_level_percent": {"Ti 3d": 57, "Pd 4d": 17, "the rest": 26}, "states_at_the_fermi_level_per_eV_per_atom_of_its_element": {"Ti 3d": 0.78, "Pd 4d": 0.12}}, "structure": {"cell": {"a": 3.076, "b": 3.424, "c": 8.645}, "sites": [["Ti", "2a", 0, 0, 0], ["Pd", "4i", 0, 0, 0.3422]], "relaxed_in": "r²SCAN", "starting_structure": "a calculated one from the Alexandria database"}, "ground_state": {"method": "r²SCAN", "program": "our DFT code", "energy_above_hull_meV_per_atom": 0, "magnetic_order": "none"}, "notes_on_the_results": {"notes": ["Within 1.5 eV of the Fermi level the density of states, per eV and atom and averaged over about 0.1 eV, is highest (1.59) at the upper end of that range. Within 1.5 eV of the Fermi level it is lowest (0.44) at +0.10 eV."]}, "run_times": {"this_property": ["Our DFT code, r²SCAN single point with density of states (3 atoms, 12×12×12 k-mesh, 23×23×23 k-mesh for the density of states): 15 s on 16 vCPUs (AMD EPYC)."]}}